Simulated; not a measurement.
{"formula": "AgGaS2", "space_group": "I-42d", "property": "point defect", "of": {"defect": "interstitial Ag"}, "method": {"name": "HSE06 supercell at one k-point, with the atoms relaxed from where r²SCAN left them after a search in PBEsol, and corrected for its size, with r²SCAN's changes of energy in a larger supercell of 96 atoms", "program": "VASP 6.6.1, with our DFT code for the band gap and the permittivities, and pydefect 0.10.1 for the correction", "known_error": "This sort of defect wasn't checked systematically, but donors' levels deeper than 0.1 eV were 0.3 eV from measured ones on average, and anion vacancies' 0.5 eV; those tests had no larger supercell and no relaxation in the hybrid."}, "notes": ["Charges from +3 to −1 were calculated, in a supercell of 48 atoms whose images lie 10.5 Å apart. There, at one mean-value k-point, away from Γ, VASP relaxed 42 defect structures with PBEsol, and then, with r²SCAN, the best at each charge that the defect held. A relaxation stops, often at its first step in the second functional, once it is predicted to gain under 4 meV more in the first or 8 meV in the second, and that gain is counted. One that runs out of steps may have up to 50 meV left. The size correction (after Kumagai and Oba) uses a static permittivity of 9.0 to 9.1 by axis.", "Where Ag has a partly filled d or f shell, its levels are less sure, since its starting structures and spins are r²SCAN's, and a hybrid too can misplace such a shell.", "Only its likeliest places were calculated, so a lower one may have been missed. Only the nearest neighbours are listed, so longer bonds may be left out.", "A shallow level's depth isn't the hybrid's own, since the model takes its mass and permittivity from the study in r²SCAN.", "The remaining notes are on the crystal's structure and ground state.", "r²SCAN puts Cu's and Ag's filled d levels too high, so such a compound's gap is typically 0.6 to 1.1 eV too narrow, and can close."], "caution": "Some of these results are doubtful; see the notes after them.", "values": {"host_band_gap_eV": 2.28, "stable_charges": [1, 0], "transition_levels": [{"charges": "+1/0", "above_valence_band_eV": 2.25, "below_conduction_band_eV": 0.03, "kind": "shallow donor"}]}, "structure": {"cell": {"a": 5.756, "c": 10.392}, "sites": [["Ag", "4a", 0, 0, 0], ["Ga", "4b", 0, 0, 0.5], ["S", "8d", 0.2893, 0.25, 0.125]], "relaxed_in": "r²SCAN", "starting_structure": "a calculated one from the Materials Project"}, "ground_state": {"method": "r²SCAN", "program": "our DFT code", "energy_above_hull_meV_per_atom": 0, "magnetic_order": "none"}, "notes_on_the_results": {"notes": ["VASP then relaxed the perfect cell and four of the defect's structures in HSE06, on the same lattice. The perfect cell's atoms moved by up to 0.01 Å, which gained 0.01 eV, and the defect's structures were given the same moves beforehand. The valence-band top is the perfect cell's highest level, moved by r²SCAN's step from its k-point to the true top. The gap of 2.28 eV is HSE06's by our DFT code on r²SCAN's structure, plus the 0.03 eV by which relaxing widened it at the cell's k-point.", "With r²SCAN, VASP also relaxed the states that are stable or nearly so in a larger supercell, of 96 atoms whose images lie 13.2 Å apart, and corrected them likewise. That changed their energies by −0.01 eV at +1 and +0.07 eV at −1. HSE06 wasn't run in that cell, and its energies at those charges are given the same changes.", "As the Fermi level rises through the gap, the defect's charge goes from +1 to 0. (+1/0) is shallow: no deeper state of its electron was found, and a hydrogen-like model with a calculated band mass of 0.19 free-electron masses binds it by roughly 0.032 eV. No negative state was found to be stable in the gap (though the crossing (+1/−1) lies only 0.10 eV inside the conduction band).", "Counting from the valence-band top, the study from r²SCAN's energies, in HSE06's gap of 2.25 eV on r²SCAN's structure, has (+1/0) shallow, about 0.032 eV from the conduction-band bottom by a hydrogen-like model.", "At a charge of +1, it has 2 S at 2.34 Å and 1 Ag at 2.74 Å, and one Ag atom has moved 1.4 Å away from it.", "At a charge of −1 it can rearrange, but the best such structure that was found misses being stable by 0.24 eV where it comes nearest: it has 3 S at 2.41 to 2.58 Å, 1 Ga at 2.76 Å and 1 Ag at 2.90 Å, and one Ga atom has moved 1.8 Å away from it.", "The defect's own relaxation in HSE06 gained 0.01 eV at +1, 0.03 eV at 0 and 0.02 eV at −1.", "These further numbers aren't settled. Another state at a charge of 0 isn't counted, since a carrier has a wide orbital, which in so small a cell gains too much by exchange with itself. If it is counted, then by HSE06's own states, at +1, 0 and −1, (+1/0) lies 0.56 eV inside the conduction band. The energy of so spread an electron depends on the cell. At its one k-point, the perfect crystal's lowest empty level lies 0.93 eV above the conduction-band bottom, and the electron gains up to 0.13 eV by exchange with itself.", "The remaining notes are on the crystal's structure and ground state.", "The crystal's relaxation began in space group Cc with 8 atoms in the primitive cell, and ended within 0.03 Å of the higher symmetry of space group I-42d."]}, "run_times": {"this_property": ["Our DFT code, r²SCAN single point, 2 runs (8 atoms): 5 s (60 k-points) and 11 s (245 k-points) on 4 vCPUs (AMD EPYC).", "Our DFT code, HSE06 single point with band energies (8 atoms, 60 k-points, bands at 5 k-points): 75 s on 16 vCPUs (AMD EPYC).", "Our DFT code, r²SCAN single point with band energies (8 atoms, 5×5×5 k-mesh, bands at 4 k-points): 12 s on 4 vCPUs (AMD EPYC).", "Our DFT code, r²SCAN DFPT Γ-point phonons, permittivity and Born charges with their ground state (8 atoms, 100 k-points, further k-points of its own for the field's response): 51 s on 16 vCPUs (AMD EPYC).", "pydefect, finite-size charge corrections, 48 runs: 2 to 3 s each on 4 vCPUs, summing to 1.9 min.", "Its runs, timed or not, include those on the perfect crystal, and the semilocal search for the defect's structures."]}}